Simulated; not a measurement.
{"series": "desorption of a group V dimer, as the strain changes (reaction: 2 P (top layer) → P₂(g) + a dimer vacancy; crystal: Si; face: (001)-2×1; cover of the other sites: none; at the two atoms of one dimer (bare P and bare P))", "what_changes": "the strain", "about": "These values are gathered from the members' own records, and the series may have further members that aren't given here. A pair of members is compared in the methods that have both. The methods disagree on it if two put it in opposite orders, each by more than any stated margin, and it's otherwise too close to tell if one is within that margin. Signs are counted likewise. A percentage is null where the mean size is within the margin. Agreement between methods doesn't show that they're right.", "quantities": [{"quantity": "the largest rise on the whole way from the reactants to the products, any desorption included, in eV", "methods_and_checks": ["Plane-wave PAW DFT on slabs in the DFT code, with no zero-point terms. A learned potential proposed the structures, r²SCAN+rVV10 converged them, and any other method is a single point on those. This sort of step hasn't been checked against measurements. Where 17 of our saddles' energies from the gas were set against experiments, mostly for small molecules on silicon and metals, r²SCAN+rVV10 was off by 0.38 eV on average (70% of their mean size), and too low in 16. On the same structures the error was 0.30 eV (55%) in rev-vdW-DF2, 0.28 eV (51%) in RPBE. RPBE has no dispersion term, so can put a state that dispersion binds, as it does a large adsorbed molecule, far too high. The methods' agreement is therefore also counted without it."], "members": [{"member": "strained by −3.0% in its plane", "note": "No path was found."}, {"member": "none", "note": "Its own record lists a doubt.", "r²SCAN+rVV10": 5.05, "HSE06-D3(BJ)": 5.54, "rev-vdW-DF2": 4.63, "RPBE": 4.2}, {"member": "strained by +3.0% in its plane", "note": "No saddle was found.", "r²SCAN+rVV10": 5.1, "HSE06-D3(BJ)": 5.28, "rev-vdW-DF2": 4.66, "RPBE": 4.01}], "agreement": {"margin": 0.03, "all methods but RPBE": {"on_each_member's_sign": {"agree": 2, "disagree": 0}, "on_each_pair's_order": {"agree": 0, "disagree": 1}}, "all methods": {"on_each_member's_sign": {"agree": 2, "disagree": 0}, "on_each_pair's_order": {"agree": 0, "disagree": 1}}, "HSE06-D3(BJ) against r²SCAN+rVV10": {"on_each_member's_sign": {"agree": 2, "disagree": 0}, "on_each_pair's_order": {"agree": 0, "disagree": 1}, "mean_difference": 0.335, "mean_absolute_difference_as_percent_of_the_mean_size": 6.6, "mean_absolute_difference_in_changes_between_members_as_percent_of_their_mean_size": 620.0}, "rev-vdW-DF2 against r²SCAN+rVV10": {"on_each_member's_sign": {"agree": 2, "disagree": 0}, "on_each_pair's_order": {"agree": 0, "disagree": 0, "too_close_to_tell": 1}, "mean_difference": -0.43, "mean_absolute_difference_as_percent_of_the_mean_size": 8.5, "mean_absolute_difference_in_changes_between_members_as_percent_of_their_mean_size": 40.0}, "RPBE against r²SCAN+rVV10": {"on_each_member's_sign": {"agree": 2, "disagree": 0}, "on_each_pair's_order": {"agree": 0, "disagree": 1}, "mean_difference": -0.97, "mean_absolute_difference_as_percent_of_the_mean_size": 19.1, "mean_absolute_difference_in_changes_between_members_as_percent_of_their_mean_size": 480.0}}}, {"quantity": "the reaction energy, in eV", "methods_and_checks": ["Plane-wave PAW DFT on slabs in the DFT code, with no zero-point terms. A learned potential proposed the structures, r²SCAN+rVV10 converged them, and any other method is a single point on those. This sort of step hasn't been checked against measurements. Where 17 of our saddles' energies from the gas were set against experiments, mostly for small molecules on silicon and metals, r²SCAN+rVV10 was off by 0.38 eV on average (70% of their mean size), and too low in 16. On the same structures the error was 0.30 eV (55%) in rev-vdW-DF2, 0.28 eV (51%) in RPBE. RPBE has no dispersion term, so can put a state that dispersion binds, as it does a large adsorbed molecule, far too high. The methods' agreement is therefore also counted without it."], "members": [{"member": "strained by −3.0% in its plane", "r²SCAN+rVV10": 4.48, "HSE06-D3(BJ)": 5.05, "rev-vdW-DF2": 4.04, "RPBE": 3.3}, {"member": "none", "note": "Its own record lists a doubt.", "r²SCAN+rVV10": 5.05, "HSE06-D3(BJ)": 5.54, "rev-vdW-DF2": 4.63, "RPBE": 3.99}, {"member": "strained by +3.0% in its plane", "r²SCAN+rVV10": 5.08, "HSE06-D3(BJ)": 5.28, "rev-vdW-DF2": 4.66, "RPBE": 4.01}], "agreement": {"margin": 0.03, "all methods but RPBE": {"on_each_member's_sign": {"agree": 3, "disagree": 0}, "on_each_pair's_order": {"agree": 2, "disagree": 0, "too_close_to_tell": 1}}, "all methods": {"on_each_member's_sign": {"agree": 3, "disagree": 0}, "on_each_pair's_order": {"agree": 2, "disagree": 0, "too_close_to_tell": 1}}, "HSE06-D3(BJ) against r²SCAN+rVV10": {"on_each_member's_sign": {"agree": 3, "disagree": 0}, "on_each_pair's_order": {"agree": 2, "disagree": 0, "too_close_to_tell": 1}, "mean_difference": 0.42, "mean_absolute_difference_as_percent_of_the_mean_size": 8.6, "mean_absolute_difference_in_changes_between_members_as_percent_of_their_mean_size": 61.7}, "rev-vdW-DF2 against r²SCAN+rVV10": {"on_each_member's_sign": {"agree": 3, "disagree": 0}, "on_each_pair's_order": {"agree": 2, "disagree": 0, "too_close_to_tell": 1}, "mean_difference": -0.427, "mean_absolute_difference_as_percent_of_the_mean_size": 8.8, "mean_absolute_difference_in_changes_between_members_as_percent_of_their_mean_size": 3.3}, "RPBE against r²SCAN+rVV10": {"on_each_member's_sign": {"agree": 3, "disagree": 0}, "on_each_pair's_order": {"agree": 2, "disagree": 0, "too_close_to_tell": 1}, "mean_difference": -1.1, "mean_absolute_difference_as_percent_of_the_mean_size": 22.7, "mean_absolute_difference_in_changes_between_members_as_percent_of_their_mean_size": 20.0}}}]}